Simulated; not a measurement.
{"formula": "YCr6P4", "space_group": "P-6m2", "property": "relaxed structure and formation energy", "method": {"name": "r²SCAN", "program": "dft", "known_error": "On magnetic metals in our tests, it missed measured formation enthalpies by 0.08 eV per atom and volumes by 2% on average. Its competing phases and elements may have used any of our builds. Put on one zero, their energies agreed within 0.13 meV per atom in nine of ten, but about one magnetic run in fifty ended in another state."}, "notes": ["The hull is built from a list of measured and predicted phases of these elements, in the same method. Most of those were relaxed by a learned potential and then loosely by DFT, which in a few left the potential's cell as it was.", "In our tests the cohesive energies of 22 transition metals missed by 0.4 eV per atom on average, and a compound carries its elements' errors in proportion.", "The states at the Fermi level are averaged over about 0.1 eV.", "A label such as Cr1 counts that element's sites, in the structure's order.", "Our list of phases has no other structure of this formula, so none was compared.", "r²SCAN puts the magnetic metals Cr, Fe and Co too low in energy beside many of their compounds, so one that has been made can seem unstable, most of all where that element is among its competing phases. In our tests, the formation energies of CoSb, Co₂P, Zr₂Co, HfCo₂, FeGe, FeSi and Cr₃Si lay about 0.1 to 0.2 eV per atom above measured ones, but those of Pt's alloys with Cr or Fe (CrPt₃, FePt, FePt₃ and Fe₃Pt) lay about as far below.", "r²SCAN can give a metal moments that are too large, or that the real one lacks, and can choose the wrong order.", "r²SCAN's large moments on Cr made several metals' volumes over 5% too large in our tests."], "caution": "Some of these results are doubtful; see the notes after them.", "values": {"formation_energy_eV_per_atom": -0.637, "energy_above_hull_meV_per_atom": 35, "cohesive_energy_eV_per_atom": 4.14, "band_gap_eV": 0.0, "states_at_fermi_level_per_eV_per_atom": 0.32, "unenhanced_sommerfeld_coefficient_mJ_per_K2_per_mol_of_atoms": 0.76, "density_g_per_cm3": 5.51, "volume_Å3_per_atom": 14.38, "magnetic_order": "antiferromagnetic", "kind_of_order_is_decided_in_this_method": true, "net_moment_μB_per_formula_unit": 0.0, "dimensions_of_bonding": 3, "is_polar": false, "nearest_neighbours_Å": {"Cr–P": 2.38, "Y–P": 2.86}, "neighbours": {"Y": "6 P at 2.86 Å, 6 Cr at 3.13 Å and 2 Y at 3.62 Å [YP₆ trigonal prism; 6 more Cr at 3.58 Å]", "Cr1": "5 P (4 at 2.52 and 1 at 2.53 Å) and 6 Cr (2 at 2.72 and 4 at 2.85 Å)", "Cr2": "4 P (2 at 2.38 and 2 at 2.40 Å), 6 Cr (2 at 2.67 and 4 at 2.85 Å) and 2 Y at 3.13 Å [CrP₄ tetrahedron, angles 99 to 113°]", "P1": "9 Cr (6 at 2.38 and 3 at 2.53 Å)", "P2": "6 Cr (2 at 2.40 and 4 at 2.52 Å) and 2 Y at 2.86 Å"}, "lowest_mixture_of_other_formulas": [{"formula": "Cr2P", "space_group": "P-62m", "share_of_atoms": 0.818, "formation_energy_eV_per_atom": -0.406, "structure_is_from": "the Materials Project"}, {"formula": "YP", "space_group": "Fm-3m", "share_of_atoms": 0.182, "formation_energy_eV_per_atom": -1.872, "structure_is_from": "the Materials Project"}], "energy_above_that_mixture_meV_per_atom": 35}, "structure": {"cell": {"a": 7.099, "c": 3.624}, "sites": [["Y", "1a", 0, 0, 0], ["Cr", "3j", 0.5388, 0.4612, 0], ["Cr", "3k", 0.2078, 0.7922, 0.5], ["P", "1c", "1/3", "2/3", 0], ["P", "3k", 0.8206, 0.1794, 0.5]], "relaxed_in": "r²SCAN", "before_relaxation": {"source": "a guess, made by putting other elements into a structure that a learned potential had relaxed, and scaling its cell", "space_group": "P-6m2", "cell": {"a": 7.179, "c": 3.207}, "sites": [["Y", "1a", 0, 0, 0], ["Cr", "3j", 0.5369, 0.4631, 0], ["Cr", "3k", 0.2017, 0.7983, 0.5], ["P", "1c", "1/3", "2/3", 0], ["P", "3k", 0.8194, 0.1806, 0.5]]}}, "notes_on_the_results": {"notes": ["DFT reaches this structure both by itself and after a learned potential has taken the relaxation's first steps. No distortion of lower symmetry was looked for, except any that an order of spins or orbitals brings, so the crystal may be unstable against one.", "Through its 6 P, Y shares faces with 2 Y, edges with 12 Cr, and corners with 12 Cr. Through its 5 P, Cr1 shares edges with 2 Y and 8 Cr, and corners with 4 Y and 12 Cr (Cr–P–Cr 120 to 132°). Through its 4 P, Cr2 shares edges with 2 Y and 6 Cr, and corners with 14 Cr (Cr–P–Cr 99 to 142°).", "The formation energy is relative to hcp Y (ferromagnetic in r²SCAN, unlike the real metal; the moments lower that metal by about 40 meV per Y atom), antiferromagnetic bcc Cr and black P (measured enthalpies usually start from red P or else from white P, which lies higher).", "A non-collinear magnetic order, of which none was calculated, is likely to be lower.", "In its magnetic order, a distortion strains the crystal by up to 0.3% and shifts atoms by up to 0.08 Å, which is averaged out in the structure that is given."]}, "run_times": {"relaxation_and_ground_state": ["The learned potential PET-OMat, first guess at the structure, which DFT may not use (11 atoms): 13 s on 4 vCPUs (AMD EPYC).", "r²SCAN single point, 17 runs (11 atoms): from 13 s (112 k-points, spin-polarised) to 44 s (686 k-points, spin-polarised) on 4 vCPUs (AMD EPYC), summing to 7.5 min.", "r²SCAN single point, 25 runs (spin-polarised): from 11 s (11 atoms, 396 k-points, light settings) to 42 s (22 atoms, 216 k-points, light settings) on 16 vCPUs (AMD EPYC), summing to 8.9 min.", "r²SCAN relaxation, 9 runs (spin-polarised): from 14 s (11 atoms, 144 k-points, 6 steps) to 60 s (22 atoms, 162 k-points, 13 steps) on 16 vCPUs (AMD EPYC), summing to 4.9 min.", "r²SCAN relaxation (11 atoms, 128 k-points, spin-polarised, 2 steps): 16 s on 4 vCPUs (AMD EPYC).", "r²SCAN single point (11 atoms, 432 k-points, spin-polarised, light settings): 83 s on 16 vCPUs (AMD EPYC).", "r²SCAN single point with band energies (22 atoms, 270 k-points, bands at 150 k-points, spin-polarised): 80 s on 16 vCPUs (AMD EPYC).", "Together these used 4.9 vCPU-hours."]}}